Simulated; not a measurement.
{"formula": "K3Cr3TiO8", "space_group": "R-3m", "property": "magnetic ground state among collinear orders", "method": {"name": "r²SCAN+U (U = 1 eV on Cr and 1.4 eV on Ti)", "program": "dft", "known_error": "On oxides and halides with a U in our tests, it told rightly whether a magnet has a net moment or is an antiferromagnet in 158 of 184, missed measured ordered moments by 0.3 μB on average, and gave an order to 10 of 11 that really have none. Its competing phases and elements may have used any of our builds. Put on one zero, their energies agreed within 0.13 meV per atom in nine of ten, but about one magnetic run in fifty ended in another state."}, "notes": ["The moments are spins alone, and a site's is that within a sphere whose radius is about 0.4 of its atom's shortest bond.", "In our tests on oxides, the gap in r²SCAN with a U missed measured ones by 0.5 eV on average, and was about as often too wide as too narrow."], "caution": "Some of these results are doubtful; see the notes after them.", "values": {"magnetic_order": "antiferromagnetic", "kind_of_order_is_decided_in_this_method": true, "net_moment_μB_per_formula_unit": 0.0, "site_moments_μB": {"Cr": [2.45, -2.45]}, "list_of_orders": [{"order": "the ground state's order (spins opposed in 2/3 of the Cr–Cr pairs at 3.00 Å, 1/3 at 5.20 Å and 1/3 at 6.35 Å)", "energy_meV_per_magnetic_atom": -4.5}, {"order": "spins opposed in 2/3 of the Cr–Cr pairs at 3.00 Å, 1/3 at 5.20 Å and 2/3 at 6.35 Å", "energy_meV_per_magnetic_atom": -4.5}, {"order": "spins opposed in 1/3 of the Cr–Cr pairs at 3.00 Å, 2/3 at 5.20 Å and 2/3 at 6.35 Å", "energy_meV_per_magnetic_atom": -3.1}, {"order": "spins opposed in 2/3 of the Cr–Cr pairs at 3.00 Å, 2/3 at 5.20 Å and 1/3 at 6.35 Å", "energy_meV_per_magnetic_atom": -2.8}, {"order": "parallel spins", "energy_meV_per_magnetic_atom": 0}]}, "structure": {"cell": {"a": 5.993, "c": 18.368}, "sites": [["K", "9d", 0.5, 0, 0.5], ["Cr", "9e", 0.5, 0, 0], ["Ti", "3a", 0, 0, 0], ["O", "6c", 0, 0, 0.2777], ["O", "18h", 0.1631, 0.8369, 0.0558]], "relaxed_in": "r²SCAN+U (U = 1 eV on Cr and 1.4 eV on Ti)", "starting_structure": "a calculated one from the Alexandria database"}, "ground_state": {"method": "r²SCAN+U", "program": "dft", "energy_above_hull_meV_per_atom": 20}, "notes_on_the_results": {"notes": ["By their coarse meshes of k-points, the list's energies can be several meV off.", "Spins are opposed in 2/3 of the Cr–Cr pairs at 3.00 Å. The spins form (110) layers 1.5 Å apart, two up and two down.", "This is the lowest state found from eight collinear starts. The list's distances and energies, per Cr, are from rougher runs with fewer k-points, on the structure relaxed from parallel spins. With the two compared states relaxed and with the full k-points, this state lies 6.8 meV per Cr below parallel spins. The list leaves out further states, from −2.8 up.", "In its magnetic order, a distortion shifts atoms by up to 0.01 Å, which is averaged out in the structure that is given."]}}